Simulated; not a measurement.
{"formula": "Sr2RhGa", "space_group": "R3m", "property": "electric field gradients and quadrupole couplings", "method": {"name": "r²SCAN+rVV10", "program": "dft", "known_error": "In our tests on 74 crystals, 83 quadrupole couplings of various elements lay typically 10% from the measured ones, and within 25% four times in five, though small ones can be far off."}, "notes": ["The gradients are for atoms at rest. Vzz is the tensor's principal value of largest size. A coupling is the size of eQVzz/h, for the isotope's tabulated quadrupole moment Q (Stone, IAEA, INDC(NDS)-0833, 2021). A site's number counts its element's sites in the structure's order."], "caution": "Some of these results are doubtful; see the notes after them.", "structure": {"cell": {"a": 4.282, "c": 24.484}, "sites": [["Sr", "3a", 0, 0, 0], ["Sr", "3a", 0, 0, 0.1721], ["Rh", "3a", 0, 0, 0.4191], ["Ga", "3a", 0, 0, 0.7528]], "relaxed_in": "r²SCAN+rVV10", "starting_structure": "a calculated one from the Alexandria database"}, "values": {"sites": {"Sr1": {"Vzz_1e21_V_per_m2": -2.49, "asymmetry": 0.0, "isotope": "87Sr", "quadrupole_coupling_size_MHz": 18.3, "highest_NQR_line_MHz": 3.05}, "Sr2": {"Vzz_1e21_V_per_m2": -2.42, "asymmetry": 0.0, "isotope": "87Sr", "quadrupole_coupling_size_MHz": 17.8, "highest_NQR_line_MHz": 2.97}, "Rh": {"Vzz_1e21_V_per_m2": 3.8, "asymmetry": 0.0}, "Ga": {"Vzz_1e21_V_per_m2": 9.8, "asymmetry": 0.0, "Vzz_axis": "along c", "isotope": "69Ga", "quadrupole_coupling_size_MHz": 40.5, "highest_NQR_line_MHz": 20.3}}}, "ground_state": {"method": "r²SCAN+rVV10", "program": "dft", "energy_above_hull_meV_per_atom": 17, "magnetic_order": "none"}, "notes_on_the_results": {"notes": ["By Löwdin's projections, Ga's p orbital along the axis of Vzz holds 0.76 electrons, and the two across it 0.74 each on average. These counts move charge from anions to cations, so they compare only between sites with like neighbours, and to about 0.03 electron. In our tests an imbalance of under 0.2 electron followed the gradient poorly.", "At Sr1, Sr2 and Rh, a coarser mesh of k-points may change the gradient by up to a quarter, or by 0.04 × 10²¹ V/m² where it is small."]}, "run_times": {"this_property": ["r²SCAN+rVV10 single point with electric field gradients, 2 runs (4 atoms): 13 s (3,200 k-points) and 26 s (8,788 k-points) on 16 vCPUs (AMD EPYC).", "r²SCAN+rVV10 single point (4 atoms, 2,048 k-points): 33 s on 4 vCPUs (AMD EPYC).", "Together these used 13 vCPU-minutes."]}}